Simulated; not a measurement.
{"formula": "Ca2Au7Sn", "space_group": "P-4m2", "property": "electric field gradients and quadrupole couplings", "method": {"name": "r²SCAN", "program": "dft", "known_error": "These runs use's own PAW data, which differ from the ground state's."}, "notes": ["The gradients are for atoms at rest. Vzz is the tensor's principal value of largest size. A coupling is the size of eQVzz/h, for the isotope's tabulated quadrupole moment Q (Stone, IAEA, INDC(NDS)-0833, 2021). A site's number counts its element's sites in the structure's order.", "Spin–orbit coupling is left out, which can move the gradients at and beside Au and Sn. In our tests it moved some heavy elements' by next to nothing, and Bi's in Bi₂Se₃ by over half."], "caution": "Some of these results are doubtful; see the notes after them.", "values": {"sites": {"Ca": {"Vzz_1e21_V_per_m2": 2.59, "asymmetry": 0.12, "isotope": "43Ca", "quadrupole_coupling_size_MHz": 2.55, "highest_NQR_line_MHz": 0.546}, "Au1": {"Vzz_1e21_V_per_m2": 13.3, "asymmetry": 0.0, "Vzz_axis": "along c", "isotope": "197Au", "quadrupole_coupling_size_MHz": 176, "highest_NQR_line_MHz": 87.9}, "Au2": {"Vzz_1e21_V_per_m2": 12.6, "asymmetry": 0.0, "Vzz_axis": "along c", "isotope": "197Au", "quadrupole_coupling_size_MHz": 167, "highest_NQR_line_MHz": 83.5}, "Au3": {"Vzz_1e21_V_per_m2": -5.05, "asymmetry": 0.0, "Vzz_axis": "along c", "isotope": "197Au", "quadrupole_coupling_size_MHz": 66.7, "highest_NQR_line_MHz": 33.4}, "Au4": {"Vzz_1e21_V_per_m2": -27.7, "asymmetry": 0.09, "Vzz_axis": "along c (towards a neighbouring Au)", "isotope": "197Au", "quadrupole_coupling_size_MHz": 367, "highest_NQR_line_MHz": 183}, "Au5": {"Vzz_1e21_V_per_m2": -33.1, "asymmetry": 0.06, "Vzz_axis": "along c (towards a neighbouring Au)", "isotope": "197Au", "quadrupole_coupling_size_MHz": 438, "highest_NQR_line_MHz": 219}, "Sn": {"Vzz_1e21_V_per_m2": -7.93, "asymmetry": 0.0}}}, "structure": {"cell": {"a": 4.049, "c": 13.296}, "sites": [["Ca", "2g", 0, 0.5, 0.2424], ["Au", "1a", 0, 0, 0], ["Au", "1b", 0.5, 0.5, 0], ["Au", "1c", 0.5, 0.5, 0.5], ["Au", "2g", 0, 0.5, 0.6527], ["Au", "2g", 0, 0.5, 0.8521], ["Sn", "1d", 0, 0, 0.5]], "relaxed_in": "r²SCAN", "starting_structure": "a calculated one from the Alexandria database"}, "ground_state": {"method": "r²SCAN", "program": "dft", "energy_above_hull_meV_per_atom": 45, "magnetic_order": "none"}, "notes_on_the_results": {"notes": ["By Löwdin's projections in the DFT code, Au1's d orbitals hold 9.76 electrons, and dxy + dx²−y² − (dxz + dyz)/2 − dz² is −0.02, with z along the axis of Vzz; Au4's d orbitals hold 9.70 electrons, and dxy + dx²−y² − (dxz + dyz)/2 − dz² is +0.04, with z along the axis of Vzz; Au5's d orbitals hold 9.73 electrons, and dxy + dx²−y² − (dxz + dyz)/2 − dz² is +0.04, with z along the axis of Vzz. These counts move charge from anions to cations, so they compare only between sites with like neighbours, and to about 0.03 electron. A positive imbalance makes Vzz more positive, but uneven p orbitals, which aren't counted, often outweigh it.", "The gradient at Au1, Au2, Au3, Au4 and Au5 is less sure than the known error says. Those of linear gold(I) were 11 to 38% too small, and those of square-planar gold(III) up to 1.9 mm/s off, most of all where the measured one is near zero.", "At Ca and Sn, a coarser mesh of k-points may change the gradient by up to a quarter, or by 0.04 × 10²¹ V/m² where it is small."]}, "run_times": {"this_property": ["r²SCAN single point with electric field gradients (10 atoms, 1,800 k-points): 1.7 min on 4 vCPUs (Intel Xeon).", "r²SCAN single point with electric field gradients on a coarser k-mesh as a check (10 atoms, 864 k-points): 2.1 min on 4 vCPUs (Intel Xeon).", "r²SCAN single point (10 atoms, 392 k-points): 30 s on 4 vCPUs (AMD EPYC).", "Together these used 17 vCPU-minutes."]}}